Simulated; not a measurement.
{"material": "amorphous Zn₅₁In₄₀Sn₉ oxide", "family": "amorphous oxide semiconductors", "design": {"base": "Zn", "second": "In", "second_percent": 40, "third": "Sn", "third_percent": 9, "fourth": null, "fourth_percent": 0}, "nominal_atomic_percent": {"In": 17.47, "O": 56.33, "Sn": 3.93, "Zn": 22.27}, "method": "The learned potential PET-MAD-S 1.6 cooled 6 melts of about 103 atoms (starting temperature 2900 to 3300 K) at 65 to 210 K/ps, with its pressure corrected to DFT's, to 45% of their starting temperature, and then to 300 K in a few ps. r²SCAN+rVV10 then relaxed each glass's atoms and volume at 0 K. Springs kept the hot anions from pairing. So fast a quench leaves more disorder than a real glass has, and the composition may really crystallise or unmix. VASP then calculated the cells in r²SCAN+rVV10 at one k-point, without spin. A cell counts as relaxed if no force is over 0.15 eV/Å. A learned potential proposes how the ions follow a strain or a field, and directions in which it slides are pinned. That can leave one cell's modulus a fifth too high. The moduli are Voigt's averages, an upper bound. Neighbours are counted within 1.32 times the cation's usual distance to its three nearest anions, and their means are over the cations. The mean bond length averages each kind of bond's median. The formation energy is from the elements' crystals and molecules, whose runs had their own cutoff and k-meshes, with no correction. The electrons' responses are plain r²SCAN's. ε∞ is from our DFT code, by perturbation theory on a 3×3×3 mesh, with the cells as VASP had relaxed them. The ions' part of κ is VASP's, with Born charges from a finite field at one k-point. The spectrum is VASP's, of independent electrons on a 3×3×3 mesh, with the empty bands raised by HSE06's shift. Tauc's line is fitted where α is 30,000 to 200,000 per cm, and no gap is given where it ends well below the cells' lowest transitions. The index is at 633 nm, from our DFT code's ε∞, with that spectrum's dispersion.", "check_against_measurements": {"summary": "Against measurements on dense films and bulk glasses of oxides and oxynitrides, this method's mean error, and its root-mean-square error in a change, were: density 1% low and 5% (45 cases); Young's modulus 18% low and 21% (29 cases); index 1% high and 3% (34 cases); dielectric constant κ 3% low and 37% (76 cases); Tauc gap 13% low and 23% (31 cases, and 1 with no value). Over amorphous materials of all sorts, they were 1% high and 2% for 50 bond lengths, and 1% high and 13% for 53 coordination numbers. No formation energy or thermal conductivity was compared. Those cases had ε∞ from VASP's finite field at one k-point, so the index and κ with our DFT code's ε∞ haven't been compared with measurements.", "properties": {"density": {"bar": "met", "least_change_taken_as_resolved": "12%"}, "Young's modulus": {"bar": "missed, with an error in a change of 21% (23% among films), against a bar of 11% and 64% for predicting no change", "least_change_taken_as_resolved": "26%"}, "refractive index": {"bar": "missed, with an error in a change of 4.1% among films, against a bar of 3.5% and 19% for predicting no change", "least_change_taken_as_resolved": "7%"}, "dielectric constant κ": {"bar": "missed, with an error in a change of 37% (45% among films), against a bar of 15% and 90% for predicting no change", "least_change_taken_as_resolved": "57%"}, "mean bond length": {"bar": "missed, with an error in a change of 2.7% among films, against a bar of 2% and 22% for predicting no change", "least_change_taken_as_resolved": "4%"}, "mean coordination number": {"bar": "missed, with an error in a change of 13% (15% among films), against a bar of 10% and 69% for predicting no change", "least_change_taken_as_resolved": "17%"}}}, "density_g_per_cm3": {"mean": 6.331, "standard_error": 0.047, "cells": 6}, "youngs_modulus_gpa": {"mean": 100.582, "standard_error": 4.786, "cells": 6}, "refractive_index": {"mean": 2.187, "standard_error": 0.007, "cells": 4}, "static_dielectric_constant": {"mean": 15.584, "standard_error": 0.276, "cells": 4}, "mean_coordination": {"mean": 4.937, "standard_error": 0.052, "cells": 6}, "mean_bond_length_angstrom": {"mean": 2.079, "standard_error": 0.003, "cells": 6}, "formation_energy_ev_per_atom": {"mean": -1.676, "standard_error": 0.008, "cells": 6}, "reuss_lower_bound_on_youngs_modulus_gpa": 86.225, "neighbours": {"In": {"O": {"number": 5.565, "median_distance_angstrom": 2.163}}, "O": {"In": {"number": 1.732, "median_distance_angstrom": 2.163}, "Sn": {"number": 0.392, "median_distance_angstrom": 2.067}, "Zn": {"number": 1.703, "median_distance_angstrom": 1.997}}, "Sn": {"O": {"number": 5.667, "median_distance_angstrom": 2.067}}, "Zn": {"O": {"number": 4.314, "median_distance_angstrom": 1.997}}}, "notes_on_the_results": {"remarks": ["2 of the 6 melts showed Bragg peaks at first, and ended amorphous only when cooled again, faster.", "HSE06's highest filled and lowest empty levels at Γ, which may be a defect's, lie 2.22, 2.09, 1.78, 2.04 eV apart in the cells. It puts the six levels on each side of the gap 1.18 eV further apart, on average, than r²SCAN does.", "No Tauc gap is given, since the fitted line ends below the cells' lowest transitions.", "The cells' own indices are 2.190, 2.184, 2.204, 2.169, and those cells' mean density is 6.359 g/cm³.", "These cells' mean spectrum absorbs at the index's wavelength (α is about 2,000 cm⁻¹), so that figure is the real part."]}, "run_times": ["r²SCAN response to a field in our DFT code, 4 runs (101 to 103 atoms): 29 to 38 s each on one H100."]}